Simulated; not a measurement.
{"formula": "HgB2F6", "space_group": "C2/c", "property": "orbital make-up of the electronic states", "method": {"name": "r²SCAN+rVV10, with Löwdin's projections of the states", "program": "our DFT code", "known_error": "In our tests on 61 crystals, our DFT code and VASP agreed within 0.05 eV on a centre and 1 point on a share nine times in ten, but another choice of orbitals often changes a share by 10 to 60% of itself, and typically moves a centre by 0.1 eV, or by 0.3 for an early metal's d and 0.7 for a metal's p."}, "notes": ["Our DFT code projects the states on free atoms' orbitals, made orthogonal by Löwdin's method, and our own script averages over energy, so counts and shares are approximate.", "A shell's centre is the mean energy of the middle 80% of its filled states, over all its element's atoms, and its marks are the means around their 10% and 90% points. Its count includes its share of the bonds, so a formally empty shell has one too.", "What a shell has below the lowest energy that is counted, as in the 2s bands of N, O and F, is left out, so its count can be short.", "Energies are from the valence-band top, and states are counted down to −12 eV, or −17 for Hg 5d. A shell may have gaps between its marks, so its centre is a mean and needn't be a level. Weight in a distant band can pull a mark far out, and the centre too.", "The shares of the highest filled and the lowest empty state are means over any states that are degenerate with them. Those within 0.3 eV can differ, since a flatter band nearby can outweigh that state.", "These states are calculated without spin–orbit coupling, which would split Hg 5d.", "The remaining notes are on the crystal's structure and ground state.", "The gap of a halide in r²SCAN+rVV10 is typically 25 to 35% too narrow, by our tests."], "caution": "Some of these results are doubtful; see the notes after them.", "values": {"filled_shells": {"Hg 5d": {"electrons_per_atom": 10.0, "centre_eV": -4.54, "lower_mark_eV": -4.9, "upper_mark_eV": -4.3}, "B 2p": {"electrons_per_atom": 0.8, "centre_eV": -8.63, "lower_mark_eV": -9.4, "upper_mark_eV": -7.5}, "F 2p": {"electrons_per_atom": 5.5, "centre_eV": -7.17, "lower_mark_eV": -9.7, "upper_mark_eV": -5.4}}, "shares_within_0.3_eV_of_the_valence_band_top_percent": {"B 2p": 1, "Hg 5d": 1, "F 2p": 1, "the rest": 97}, "shares_within_0.3_eV_of_the_conduction_band_bottom_percent": {"B 2p": 12, "F 2p": 4, "the rest": 84}, "shares_of_the_highest_filled_state_percent": {"B 2p": 2, "F 2p": 1, "Hg 5d": 1, "the rest": 96}, "shares_of_the_lowest_empty_state_percent": {"B 2p": 12, "F 2p": 4, "the rest": 84}}, "structure": {"cell": {"a": 12.439, "b": 11.151, "c": 4.599, "beta": 106.97}, "sites": [["Hg", "4e", 0, 0.1026, 0.25], ["B", "8f", 0.1649, 0.3891, 0.0043], ["F", "8f", 0.1193, 0.3175, 0.7762], ["F", "8f", 0.1052, 0.4295, 0.1789], ["F", "8f", 0.2281, 0.0833, 0.9289]], "relaxed_in": "r²SCAN+rVV10", "starting_structure": "a calculated one from the Alexandria database"}, "ground_state": {"method": "r²SCAN+rVV10", "program": "our DFT code", "energy_above_hull_meV_per_atom": 72, "magnetic_order": "none"}, "notes_on_the_results": {"notes": ["The rest of the states lies in shells that aren't named, such as most elements' outer s, or in no orbital, as between the atoms. At the valence-band top and conduction-band bottom it is so large that the named shells are a poor description. Most metals' empty p shells aren't projected on, so their neighbours' counts and shares take in part of that weight.", "The remaining notes are on the crystal's structure and ground state.", "The crystal's relaxation moved far from the starting structure."]}, "run_times": {"this_property": ["Our DFT code, r²SCAN+rVV10 single point with density of states (18 atoms, 54 k-points, 637-point k-mesh for the density of states): 61 s on 16 vCPUs (Intel Xeon)."]}}